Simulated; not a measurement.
{"formula": "Ti5NbGa3", "space_group": "P6_3/mcm", "property": "plasma frequency and Fermi velocity", "method": {"name": "r²SCAN", "program": "The DFT code and BoltzTraP2 26.3.1", "known_error": "In our tests on 28 metals, its plasma frequencies missed the measured ones by 13% in the median and were mostly too high, most of all in the magnets Fe and FeSn, at 1.7 and 2.6 times the measured."}, "notes": ["BoltzTraP2 interpolated the bands from 95 irreducible k-points. The sums over the Fermi surface are at 300 K, without spin–orbit coupling. The plasma frequency is Drude's, unscreened. All electrons are taken to have one mean free path λ, which isn't calculated. Correlations that make electrons heavier are left out.", "These are the figures of the magnetic order that is given, and can change much with that order.", "The remaining notes are on the crystal's structure and ground state.", "r²SCAN can give a metal moments that are too large, or that the real one lacks, and can choose the wrong order."], "caution": "The crystal's structure or ground state is in some doubt; see the notes after the results.", "structure": {"cell": {"a": 7.848, "c": 5.446}, "sites": [["Ti", "4d", "1/3", "2/3", 0], ["Ti", "6g", 0.3316, 0, 0.25], ["Nb", "2b", 0, 0, 0], ["Ga", "6g", 0.6643, 0, 0.25]], "relaxed_in": "r²SCAN", "starting_structure": "a calculated one from the Alexandria database"}, "values": {"plasma_frequency_eV": 1.93, "rms_fermi_velocity_1e5_m_per_s": 2.27, "resistivity_times_mean_free_path_1e-16_ohm_m2": 34.7, "lowest_plasma_frequency_eV": 1.55, "highest_plasma_frequency_eV": 2.52, "resistivity_times_mean_free_path_along_best_axis_1e-16_ohm_m2": 20.4, "resistivity_times_mean_free_path_along_worst_axis_1e-16_ohm_m2": 53.3, "spin_polarisation_of_current_percent": 3}, "ground_state": {"method": "r²SCAN", "program": "dft", "energy_above_hull_meV_per_atom": 0, "magnetic_order": "ferromagnetic"}, "notes_on_the_results": {"notes": ["The plasma frequency is 1.55 eV in the ab plane and 2.52 along c, with a root mean square of 1.93.", "The resistivity times λ is 53.3 × 10⁻¹⁶ Ω m² in the ab plane and 20.4 along c, with a harmonic mean of 34.7.", "The mean plasma frequency is 1.38 eV for the majority spin and 1.34 eV for the minority spin, which add in squares. In these sums the two spins have 0.27 and 0.17 states per eV and atom, with root-mean-square velocities of 2.09 and 2.53 × 10⁵ m/s. With one relaxation time, the current's spin polarisation is 3%, in favour of the majority spin.", "The remaining notes are on the crystal's structure and ground state.", "In its magnetic order, a distortion shifts atoms by up to 0.03 Å, which is averaged out in the structure that is given."]}, "run_times": {"this_property": ["r²SCAN single point with band energies, 3 runs (18 atoms, 324 k-points, spin-polarised): from 36 s (bands at 44 k-points) to 79 s (bands at 320 k-points) on 16 vCPUs (AMD EPYC), summing to 2.6 min.", "BoltzTraP2, band interpolation and Boltzmann transport, 2 runs (18 atoms): 4 s (18 bands, 44 irreducible k-points) and 5 s (20 bands, 95 irreducible k-points) on 4 vCPUs (AMD EPYC).", "Together these used 42 vCPU-minutes."]}}